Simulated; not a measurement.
{"formula": "Co5B2P", "space_group": "I4/mcm", "property": "magnetocrystalline anisotropy and orbital moments", "method": {"name": "r²SCAN with spin–orbit coupling, in the projected form, by second variation, summed by tetrahedra, without the spins' canting", "program": "dft", "known_error": "On 20 ferromagnetic metals in our tests, given their measured structures and orders, it had the measured easy direction for 16 and the anisotropy constant within a factor of two for 10, but another order can reverse its sign. r²SCAN has no unique form for spins that can tilt. On 60 random magnets with small cells, in the DFT code but with smearing, older PAW data and coarser k-meshes, the spin–orbit part in its multicollinear form, which we trust less, differed from the projected form's by a median of 21%, and had the other sign for 6."}, "notes": ["The anisotropy is for 0 K, and includes the dipolar energy. We haven't tested the orbital moments against measurements.", "An element's sites are numbered as they come in the structure.", "The remaining notes are on the crystal's structure and ground state.", "r²SCAN puts the magnetic metals Cr, Fe and Co too low in energy beside many of their compounds, so one that has been made can seem unstable, most of all where that element is among its competing phases.", "r²SCAN can give a metal moments that are too large, or that the real one lacks, and can choose the wrong order."], "structure": {"cell": {"a": 5.439, "c": 9.88}, "sites": [["Co", "4c", 0, 0, 0], ["Co", "16l", 0.1649, 0.6649, 0.1396], ["B", "8h", 0.3776, 0.8776, 0], ["P", "4a", 0, 0, 0.25]], "relaxed_in": "r²SCAN", "starting_structure": "a calculated one from the Materials Project"}, "values": {"anisotropy_constant_MJ_per_m3": -0.71, "anisotropy_energy_meV_per_magnetic_atom": -0.064, "easy_plane_at_right_angles_to": "c", "direction_is_clear_of_the_k_point_error": true, "field_that_turns_it_out_of_the_plane_T": 1.9, "spin_magnetisation_T": 0.94, "orbital_moments_μB": {"spins along c": {"Co1": 0.028, "Co2": 0.024, "P": 0.003}, "spins along a": {"Co1": 0.045, "Co2": 0.025, "P": 0.002}}}, "ground_state": {"method": "r²SCAN", "program": "dft", "energy_above_hull_meV_per_atom": 62, "magnetic_order": "ferromagnetic"}, "notes_on_the_results": {"notes": ["Spin–orbit coupling is added to the collinear state by second variation. In r²SCAN the spin moments within atomic spheres are Co1 1.33, Co2 1.17 μB.", "The spins lie in the plane at right angles to c. Along c they cost 0.064 meV per magnetic atom more, so K = −0.71 MJ/m³, to within about 0.03 from the k-points and how they are summed.", "In meV per magnetic atom, the energy along a less that along c is made of −0.060 from spin–orbit coupling in second variation with smearing, −0.005 from removing the smearing and +0.000 from the dipolar fields between the atoms (without a sample's shape). Half the change in each element's spin–orbit energy is Co −0.059, B +0.000, P +0.000. That splits what two elements cause together equally between them, and would add up to the first part if second order were exact.", "Orbital moments are means over a site's atoms, projected on orthogonalised (Löwdin) atomic orbitals, in second variation, and positive where parallel to the atom's spin.", "As a magnet it has no easy axis, and so no magnetic hardness.", "The dipolar part is summed over the spin density of the run without spin–orbit coupling. It leaves out each atom's field on itself, taking an atom to be all the points that lie nearest to it.", "In its projected form, r²SCAN sees the spin density only along the direction that is being tested, so a tilt of the spins away from that direction has no exchange field. Symmetry lets the spins cant when they lie along some of these directions. The projected form leaves out the energy of that canting, which can exceed the whole anisotropy, and reverse its sign.", "The finest k-mesh has 1,960 points. The directions' energies are summed on it by tetrahedra, which have no smearing but converge more slowly with the k-mesh. The density, the spin and orbital moments and the elements' shares have a Gaussian smearing of 0.1 eV. The PAW data and the cutoff, of 561 eV, are the defaults of the DFT code."]}, "run_times": {"this_property": ["r²SCAN single point (16 atoms, 245 k-points, spin-polarised): 35 s on 4 vCPUs (Intel Xeon).", "NumPy and SciPy, dipolar sum over the spin density: 11 s on 4 vCPUs (Intel Xeon).", "r²SCAN single point with force-theorem magnetic anisotropy, continued from the converged state (16 atoms, 245 k-points, 1,960-point k-mesh for the non-self-consistent bands, spin-polarised): 5.5 min on 4 vCPUs (Intel Xeon).", "Together these used 25 vCPU-minutes."]}}